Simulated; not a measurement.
{"formula": "Bi2MgPtO6", "space_group": "P2_1/c", "property": "band gap under pressure", "method": {"name": "r²SCAN, from cells of slightly less and more volume with the shape and atoms relaxed, at 0 K", "program": "dft", "known_error": "In our tests of r²SCAN on nine mostly stiff crystals without moments, the gap's dE/d ln V was on average 1.0 eV from the measured one and its dE/dP 7 meV per GPa, though a soft crystal's error per GPa can be many times that."}, "notes": ["The slopes leave out spin–orbit coupling, which can change them.", "The remaining notes are on the crystal's structure and ground state.", "In our tests on compounds of Rh, Ir, Pd, Pt or Au with oxygen or a halogen, the gap in r²SCAN was typically 30 to 50% narrower than HSE06's, which may itself be too wide.", "With spin–orbit coupling a gap in r²SCAN is usually too narrow, so it needn't be nearer the real one than the gap without."], "structure": {"cell": {"a": 5.541, "b": 5.76, "c": 9.509, "beta": 123.99}, "sites": [["Bi", "4e", 0.2332, 0.0658, 0.7281], ["Mg", "2a", 0, 0, 0], ["Pt", "2d", 0.5, 0, 0.5], ["O", "4e", 0.1632, 0.0387, 0.2563], ["O", "4e", 0.2076, 0.6806, 0.0215], ["O", "4e", 0.3447, 0.2259, 0.0615]], "relaxed_in": "r²SCAN", "starting_structure": "a calculated one from the Alexandria database"}, "values": {"gap_slope_with_pressure_meV_per_GPa": 10.6, "gap_slope_with_log_volume_eV": -1.09, "least_direct_gap_slope_with_log_volume_eV": -1.43, "hydrostatic_bulk_modulus_GPa": 103}, "ground_state": {"method": "r²SCAN", "program": "dft", "energy_above_hull_meV_per_atom": 20, "band_gap_eV": 1.81, "band_gap_with_spin_orbit_eV": 1.7, "magnetic_order": "none"}, "notes_on_the_results": {"notes": ["With 2% less and more volume (steps of 0.02 in ln V), and the shape and atoms relaxed, the pressure changes by +2.20 and −1.93 GPa, which is a bulk modulus of 103 GPa. Each 1% of volume changes a by 0.28%, b by 0.37% and c by 0.30%, and the angles too.", "The r²SCAN gap changes by +23 meV when squeezed and by −21 meV when stretched, so dE/d ln V is −1.09 eV and dE/dP is 10.6 meV per GPa.", "The least direct gap changes by +32 meV when squeezed and by −25 meV when stretched, so its dE/d ln V is −1.43 eV and its dE/dP is 13.8 meV per GPa."]}, "run_times": {"this_property": ["r²SCAN relaxation in a fixed cell, 9 runs (20 atoms, 160 k-points): from 13 s (1 step) to 38 s (6 steps) on 16 vCPUs (AMD EPYC), summing to 3.7 min.", "r²SCAN single point with band energies, 3 runs (20 atoms, 36 k-points, bands at 59 k-points): 9 to 13 s each on 16 vCPUs (AMD EPYC), summing to 32 s.", "Together these used 67 vCPU-minutes."]}}